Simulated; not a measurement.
{"formula": "ScIr", "space_group": "Pm-3m", "property": "relaxed structure and ground state", "method": {"name": "PBE+D3", "program": "dft", "in_general": "The crystal is relaxed with density functional theory in a plane-wave PAW code, using PBE+D3, with spin. That is PBE, a GGA functional, with the D3(BJ) correction for dispersion forces. DFT starts from a learned potential's guess (PET-MAD or PET-OMat) where that lies near the starting structure, and from the starting structure too where the guess goes far. A few collinear magnetic orders are tried wherever a moment survives, and the relaxation keeps the starting symmetry unless such an order lowers it. All this is at 0 K, for perfectly ordered crystals, without zero-point energy, spin–orbit coupling or a Hubbard U."}, "structure": {"cell": {"a": 3.191}, "sites": [["Sc", "1a", 0, 0, 0], ["Ir", "1b", 0.5, 0.5, 0.5]], "relaxed_in": "PBE+D3", "starting_structure": "a measured one from the Crystallography Open Database", "before_relaxation": {"space_group": "Pm-3m", "cell": {"a": 3.206}, "sites": [["Sc", "1a", 0, 0, 0], ["Ir", "1b", 0.5, 0.5, 0.5]]}}, "values": {"volume_Å3_per_atom": 16.25, "density_g_per_cm3": 12.12, "formation_energy_eV_per_atom": -1.058, "band_gap_eV": 0.0, "magnetic_order": "none"}, "measured": ["Measured at an unlisted temperature: a = 3.206 Å (Transactions of the Metallurgical Society of AIME 224, 1082, 1962; COD 1537629). The relaxed volume is 1.4% smaller."], "notes_on_the_results": {"notes": ["Relaxed ScIr: space group Pm-3m, 2 atoms in the primitive cell, 16.25 Å³ per atom, 12.12 g/cm³", "Neighbours: Sc has 8 Ir at 2.76 Å and 6 Sc at 3.19 Å. Ir has 8 Sc at 2.76 Å and 6 Ir at 3.19 Å.", "Formation energy: −1.058 eV per atom, from hcp Sc (space group P6_3/mmc) and fcc Ir (space group Fm-3m).", "Magnetism: no moments. No lower state came from starting with parallel spins.", "Band gap (PBE+D3): none, as the valence and conduction bands overlap, by at least 0.61 eV. The density of states at the Fermi level, averaged over about 0.1 eV, is 0.22 per eV per atom."]}, "run_times": {"this_calculation": ["PBE+D3 single point, 4 runs (2 atoms): from 2 s (256 k-points, spin-polarised) to 3 s (13×13×13 k-mesh, spin-polarised, light settings) on 4 vCPUs, summing to 10 s.", "PBE+D3 relaxation, 2 runs (2 atoms): 5 s (6,912 k-points, 2 steps) and 6 s (2,916 k-points, 5 steps) on 4 vCPUs (Intel Xeon).", "PBE+D3 single point with band energies, 4 runs (2 atoms, 1,372 k-points): from 1 s (bands at 12 k-points) to 5 s (bands at 739 k-points) on 4 vCPUs, summing to 9 s.", "s-dftd3, D3 dispersion energies at several volumes (2 atoms): 1 s on 4 vCPUs (AMD EPYC).", "Together these used 2.1 vCPU-minutes."]}}